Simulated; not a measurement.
{"formula": "BaAl4S7", "space_group": "Pmn2_1", "property": "electric field gradients and quadrupole couplings", "method": {"name": "r²SCAN", "program": "dft", "known_error": "In our tests on 74 crystals, 83 quadrupole couplings of various elements lay typically 10% from the measured ones, and within 25% four times in five, though small ones can be far off."}, "notes": ["The gradients are for atoms at rest. Vzz is the tensor's principal value of largest size. A coupling is the size of eQVzz/h, for the isotope's tabulated quadrupole moment Q (Stone, IAEA, INDC(NDS)-0833, 2021). A site's number counts its element's sites in the structure's order.", "The remaining notes are on the crystal's structure and ground state.", "The gap in r²SCAN is typically 20 to 30% too narrow, by our tests."], "caution": "Some of these results are doubtful; see the notes after them.", "values": {"sites": {"Ba": {"Vzz_1e21_V_per_m2": 3.96, "asymmetry": 0.23, "isotope": "137Ba", "quadrupole_coupling_size_MHz": 22.6, "highest_NQR_line_MHz": 11.4}, "Al1": {"Vzz_1e21_V_per_m2": 1.58, "asymmetry": 0.48, "Vzz_axis": "towards a neighbouring S", "isotope": "27Al", "quadrupole_coupling_size_MHz": 5.6, "highest_NQR_line_MHz": 1.61}, "Al2": {"Vzz_1e21_V_per_m2": -2.52, "asymmetry": 0.48, "Vzz_axis": "at 26° to its shortest bond (to S)", "isotope": "27Al", "quadrupole_coupling_size_MHz": 8.93, "highest_NQR_line_MHz": 2.57}, "S1": {"Vzz_1e21_V_per_m2": -7.06, "asymmetry": 0.72, "isotope": "33S", "quadrupole_coupling_size_MHz": 11.8, "highest_NQR_line_MHz": 6.42}, "S2": {"Vzz_1e21_V_per_m2": -6.12, "asymmetry": 0.84, "isotope": "33S", "quadrupole_coupling_size_MHz": 10.3, "highest_NQR_line_MHz": 5.72}, "S3": {"Vzz_1e21_V_per_m2": -5.65, "asymmetry": 0.93, "isotope": "33S", "quadrupole_coupling_size_MHz": 9.48, "highest_NQR_line_MHz": 5.38}, "S4": {"Vzz_1e21_V_per_m2": -6.17, "asymmetry": 0.1, "isotope": "33S", "quadrupole_coupling_size_MHz": 10.4, "highest_NQR_line_MHz": 5.19}}}, "structure": {"cell": {"a": 14.909, "b": 6.253, "c": 5.925}, "sites": [["Ba", "2a", 0, 0.1561, 0], ["Al", "4b", 0.1194, 0.6708, 0.4007], ["Al", "4b", 0.2479, 0.1848, 0.4175], ["S", "2a", 0, 0.8556, 0.515], ["S", "4b", 0.1168, 0.3282, 0.5056], ["S", "4b", 0.1193, 0.694, 0.0231], ["S", "4b", 0.2511, 0.1672, 0.0284]], "relaxed_in": "r²SCAN", "starting_structure": "a measured one from the Crystallography Open Database"}, "ground_state": {"method": "r²SCAN", "program": "dft", "energy_above_hull_meV_per_atom": 0, "magnetic_order": "none"}, "notes_on_the_results": {"notes": ["By Löwdin's projections, Al1's p orbital along the axis of Vzz holds 0.51 electrons, and the two across it 0.55 each on average; Al2's p orbital along the axis of Vzz holds 0.58 electrons, and the two across it 0.51 each on average. These counts move charge from anions to cations, so they compare only between sites with like neighbours, and to about 0.03 electron. So small an imbalance says little about the gradient.", "Where the asymmetry is near 1, Vzz's sign and axis say little."]}, "run_times": {"this_property": ["r²SCAN single point with electric field gradients (24 atoms, 80 k-points): 7 s on 16 vCPUs (AMD EPYC).", "r²SCAN single point (24 atoms, 80 k-points): 16 s on 16 vCPUs (AMD EPYC).", "Together these used 6.1 vCPU-minutes."]}}